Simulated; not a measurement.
{"material": "NiP₃ on Si(110)", "family": "metallic compounds on silicon and germanium", "design": {"semiconductor": "Si", "face": "(110)", "contact": "NiP3"}, "name": "NiP₃ on Si(110)", "semiconductor": "Si", "semiconductor_face": "(110)", "contact": "NiP3", "contact_structure": "relaxed from COD 1526484", "contact_space_group": "Im-3", "spin": "none, so any magnetic order is left out", "terminating_element": null, "segregated_element": null, "method": "Periodic cells of alternating semiconductor and contact, each with two interfaces and its own orientation of the contact, which takes the strain. The learned potential PET-MAD chose each cell's endings and arrangement. Our DFT code then relaxed all but the semiconductor's middle in r²SCAN (PAW, 480 eV). A barrier joins r²SCAN's Fermi level to the bulk's HSE06 band edges through the electrostatic potential in that middle, with spin–orbit coupling in the valence edge. It and the interface energy are means of the cell's two interfaces. The interface energy is against the bulk semiconductor and the strained contact, whose strain energy is the learned potential's, at the chemical potentials given, and against the pure element for any added atoms. A relaxation has settled once its forces are under 0.12 eV/Å and the next step promises under 0.03 eV, or once they are under 0.35 eV/Å and two steps have gained under 0.03 eV.", "check_against_measurements": {"summary": "This method failed its comparison with measurements on such contacts. Against published barriers of 12 compound contacts on Si and Ge, half of them sputtered nitrides and most with one reading, it was 0.30 eV off (root mean square). The difference between two contacts was 0.36 eV off, which is worse than the 0.26 eV of predicting none, and had the right sign in only 7 of 18 pairs that differ by 0.2 eV or more. Three of the nitrides, including the worst miss, had an amorphous layer at the interface, which the calculation lacks, but it fails without them too. SiGe and interface energies are unchecked. So these values are this method's, and aren't known to be a real contact's.", "properties": {}}, "notes": ["with one cell, the barrier is that of the arrangement found, and another search could give a different one", "every interface is clean and at 0 K; the search lets the outer 3 to 4 Å of each crystal mix, which for a reactive metal can take up most or all of the contact, as that may be only 11 Å thick", "the search is short and can miss the lowest arrangement, and the barriers have no image lowering or band bending", "the k-mesh is shifted to leave out the zone's centre, so states at a band's very edge aren't sampled; a negative barrier means that the Fermi level lies in the band, and its size is rough", "VASP supplied the band edges' small steps from the k-mesh to the true extrema, and the spin–orbit shift"], "electron_barrier_eV": 0.27, "hole_barrier_eV": 0.85, "hse06_band_gap_eV": 1.12, "interface_energy_J_per_m2": 0.49, "values_are": "means over the cells", "cells_without_a_result": 0, "barrier_standard_error_eV": 0.14, "barrier_standard_error_is": "from the 0.14 eV by which such a contact's cells usually scatter", "chemical_potentials_against_the_elements_eV": {"Si": 0.0, "Ni": -0.67, "P": -0.22}, "cells": [{"contact_face": "(110)", "contact_strains_percent": [-1.3, -1.3], "area_angstrom2": 41.8, "formula": "Ni10P24Si52", "electron_barrier_eV": 0.27, "hole_barrier_eV": 0.85, "interface_energy_J_per_m2": 0.49, "k_mesh": [4, 4, 1], "largest_force_eV_per_angstrom": 0.046, "relaxation_settled": true, "thickest_mixed_layer_angstrom": 0.0, "contact_atoms": 34, "contact_atoms_over_3.6_angstrom_from_the_semiconductors": 20, "structure_from_the_learned_potential": {"lattice_angstrom": [[3.846, 5.44, 0.0], [-3.846, 5.44, 0.0], [1.895, 1.947, 36.573]], "species": ["P", "P", "Ni", "Ni", "P", "P", "P", "P", "P", "Ni", "Ni", "Si", "Si", "Si", "Si", "Si", "Si", "Si", "Si", "Si", "Si", "Si", "Si", "Si", "Si", "Si", "Si", "Si", "Si", "Si", "Si", "Si", "Si", "Si", "Si", "Si", "Si", "Si", "Si", "Si", "Si", "Si", "Si", "Si", "Si", "Si", "Si", "Si", "Si", "Si", "Si", "Si", "Si", "Si", "Si", "Si", "Si", "Si", "Si", "Si", "Si", "Si", "Si", "Ni", "Ni", "P", "P", "P", "P", "P", "Ni", "Ni", "P", "P", "P", "P", "P", "P", "P", "Ni", "Ni", "P", "P", "P", "P", "P"], "cartesian_positions_angstrom": [[-1.911, 4.04, -15.527], [1.936, 6.262, -15.483], [0.002, 5.145, -15.505], [0.025, 10.585, -15.501], [0.835, 3.213, -14.745], [-0.811, 8.653, -14.746], [1.936, 7.848, -13.939], [-3.067, 5.82, -13.263], [-0.758, 5.819, -13.263], [-0.003, 7.842, -12.896], [0.029, 2.404, -12.895], [-0.135, 4.282, -11.656], [0.146, 9.722, -11.655], [1.935, 2.748, -11.658], [1.931, 8.094, -11.493], [-1.912, 6.885, -9.65], [-0.027, 5.454, -9.621], [-3.801, 5.458, -9.622], [1.932, 6.747, -9.579], [-0.008, 4.083, -7.7], [0.023, 9.523, -7.702], [-1.916, 2.708, -7.683], [1.93, 2.748, -7.694], [-1.919, 6.811, -5.777], [1.927, 6.792, -5.763], [-3.837, 5.443, -5.774], [-0.002, 5.443, -5.773], [0.0, 9.519, -3.846], [0.0, 4.08, -3.846], [1.923, 2.72, -3.846], [-1.923, 2.72, -3.846], [-1.923, 6.8, -1.923], [1.923, 6.8, -1.923], [-3.846, 5.44, -1.923], [0.0, 5.44, -1.923], [0.0, 9.519, 0.0], [0.0, 4.08, 0.0], [-1.923, 8.159, 0.0], [-1.923, 2.72, 0.0], [-1.923, 6.8, 1.923], [1.923, 6.8, 1.923], [-3.846, 5.44, 1.923], [0.0, 5.44, 1.923], [0.0, 9.519, 3.846], [0.0, 4.08, 3.846], [-1.923, 8.159, 3.846], [-1.923, 2.72, 3.846], [-1.919, 6.799, 5.775], [1.913, 6.799, 5.775], [-3.85, 5.452, 5.761], [-0.004, 5.431, 5.775], [-0.006, 4.056, 7.692], [-0.007, 9.536, 7.68], [-1.946, 2.722, 7.7], [-1.915, 8.16, 7.702], [-0.011, 0.053, 9.579], [1.879, 6.786, 9.618], [-1.897, 6.784, 9.62], [-0.009, 5.356, 9.647], [-0.015, 9.584, 11.493], [-0.013, 4.05, 11.652], [1.761, 7.95, 11.655], [-1.796, 7.949, 11.658], [-1.922, 4.386, 12.89], [1.894, 4.386, 12.891], [1.136, 6.41, 13.261], [-1.172, 6.41, 13.264], [-0.014, 9.826, 13.935], [1.082, 3.58, 14.743], [-1.118, 3.578, 14.743], [-1.928, 7.087, 15.499], [1.897, 7.087, 15.5], [-0.016, 0.531, 15.479], [-0.016, 8.192, 15.526], [1.084, 5.172, 16.33], [-1.118, 5.171, 16.33], [-0.017, 9.786, 17.067], [-1.139, 2.421, 17.494], [1.109, 2.42, 17.495], [-1.937, 4.372, 18.284], [1.91, 4.373, 18.286], [2.706, 6.324, 19.076], [-2.738, 6.323, 19.077], [-0.015, 4.398, 19.503], [1.083, 9.009, 20.238], [-1.116, 9.008, 20.241]]}, "structure_relaxed_in_r2scan": {"lattice_angstrom": [[3.846, 5.44, 0.0], [-3.846, 5.44, 0.0], [1.899, 1.908, 36.582]], "species": ["P", "P", "Ni", "Ni", "P", "P", "P", "P", "P", "Ni", "Ni", "Si", "Si", "Si", "Si", "Si", "Si", "Si", "Si", "Si", "Si", "Si", "Si", "Si", "Si", "Si", "Si", "Si", "Si", "Si", "Si", "Si", "Si", "Si", "Si", "Si", "Si", "Si", "Si", "Si", "Si", "Si", "Si", "Si", "Si", "Si", "Si", "Si", "Si", "Si", "Si", "Si", "Si", "Si", "Si", "Si", "Si", "Si", "Si", "Si", "Si", "Si", "Si", "Ni", "Ni", "P", "P", "P", "P", "P", "Ni", "Ni", "P", "P", "P", "P", "P", "P", "P", "Ni", "Ni", "P", "P", "P", "P", "P"], "cartesian_positions_angstrom": [[-1.914, 4.086, -15.542], [1.932, 6.291, -15.466], [0.005, 5.172, -15.524], [0.013, 10.612, -15.524], [0.84, 3.271, -14.747], [-0.822, 8.711, -14.747], [1.932, 7.884, -13.95], [-3.062, 5.875, -13.212], [-0.77, 5.875, -13.212], [0.024, 7.89, -12.884], [-0.006, 2.451, -12.884], [-0.153, 4.311, -11.656], [0.166, 9.751, -11.656], [1.932, 2.688, -11.671], [1.931, 8.074, -11.491], [-1.916, 6.868, -9.645], [-0.03, 5.436, -9.6], [-3.803, 5.437, -9.6], [1.93, 6.732, -9.578], [-0.008, 4.066, -7.692], [0.017, 9.505, -7.692], [-1.918, 2.692, -7.685], [1.927, 2.728, -7.693], [-1.921, 6.807, -5.773], [1.925, 6.788, -5.761], [-3.838, 5.434, -5.774], [-0.004, 5.433, -5.773], [0.0, 9.519, -3.846], [0.0, 4.08, -3.846], [1.923, 2.72, -3.846], [-1.923, 2.72, -3.846], [-1.923, 6.8, -1.923], [1.923, 6.8, -1.923], [-3.846, 5.44, -1.923], [0.0, 5.44, -1.923], [0.0, 9.519, 0.0], [0.0, 4.08, 0.0], [-1.923, 8.159, 0.0], [-1.923, 2.72, 0.0], [-1.923, 6.8, 1.923], [1.923, 6.8, 1.923], [-3.846, 5.44, 1.923], [0.0, 5.44, 1.923], [0.0, 9.519, 3.846], [0.0, 4.08, 3.846], [-1.923, 8.159, 3.846], [-1.923, 2.72, 3.846], [-1.92, 6.805, 5.772], [1.913, 6.805, 5.772], [-3.85, 5.45, 5.761], [-0.003, 5.432, 5.773], [-0.005, 4.071, 7.692], [-0.006, 9.547, 7.684], [-1.942, 2.734, 7.69], [-1.916, 8.173, 7.69], [-0.008, 0.069, 9.575], [1.878, 6.804, 9.598], [-1.894, 6.804, 9.598], [-0.008, 5.374, 9.642], [-0.012, 9.61, 11.488], [-0.011, 4.117, 11.669], [1.749, 7.93, 11.653], [-1.774, 7.93, 11.653], [-1.951, 4.35, 12.881], [1.927, 4.35, 12.881], [1.132, 6.366, 13.208], [-1.158, 6.366, 13.208], [-0.012, 9.798, 13.947], [1.079, 3.534, 14.745], [-1.105, 3.534, 14.746], [-1.933, 7.073, 15.522], [1.907, 7.073, 15.522], [-0.013, 0.513, 15.463], [-0.013, 8.158, 15.54], [1.098, 5.159, 16.327], [-1.125, 5.159, 16.328], [-0.014, 9.766, 17.078], [-1.141, 2.396, 17.499], [1.113, 2.396, 17.498], [-1.938, 4.358, 18.29], [1.909, 4.357, 18.29], [2.704, 6.319, 19.082], [-2.734, 6.319, 19.082], [-0.014, 4.387, 19.5], [1.097, 8.995, 20.253], [-1.126, 8.995, 20.252]]}}], "notes_on_the_results": {"notes": ["the chemical potentials given are in the middle of the range that the two crystals allow; the search could add or remove atoms at those, as if from a reservoir, and the interface energy includes what that gained; had the two crystals been their only source, with pure elements left over, the same cells would give about 0.7 J/m², or less if those elements reacted in turn"]}, "run_times": ["structure search with the learned potential PET-MAD (86 atoms): 442 s on 16 vCPUs (AMD EPYC).", "r²SCAN relaxation in our DFT code (86 atoms): 60 s on 16 vCPUs (AMD EPYC).", "r²SCAN single point in our DFT code (86 atoms): 149 s on 16 vCPUs (Intel Xeon)."]}